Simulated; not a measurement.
{"formula": "V4AuGeC2", "space_group": "P-6m2", "property": "Mössbauer parameters", "of": {"nucleus": "197Au"}, "method": {"name": "r²SCAN", "program": "dft", "known_error": "Those of linear gold(I) were 11 to 38% too small, and those of square-planar gold(III) up to 1.9 mm/s off, most of all where the measured one is near zero."}, "notes": ["Spin–orbit coupling is left out, which can move the gradients at and beside Au. In our tests it moved some heavy elements' by next to nothing, and Bi's in Bi₂Se₃ by over half.", "The line was fitted to shifts from −1.47 to +2.45 mm/s, so one outside that range may be further off."], "values": {"sites": {"Au": {"isomer_shift_mm_per_s": null, "quadrupole_splitting_mm_per_s": -2.28, "Vzz_1e21_V_per_m2": -21.5, "asymmetry": 0, "Vzz_axis": "along c"}}}, "structure": {"cell": {"a": 2.97, "c": 12.646}, "sites": [["V", "2g", 0, 0, 0.3437], ["V", "2h", "1/3", "2/3", 0.1762], ["Au", "1a", 0, 0, 0], ["Ge", "1d", "1/3", "2/3", 0.5], ["C", "2i", "2/3", "1/3", 0.2576]], "relaxed_in": "r²SCAN", "starting_structure": "a calculated one from the Open Quantum Materials Database"}, "ground_state": {"method": "r²SCAN", "program": "dft", "energy_above_hull_meV_per_atom": 31, "magnetic_order": "none"}, "notes_on_the_results": {"notes": ["The parameters are for atoms at rest. Velocities are for the γ ray of 77.3 keV. The splitting has the sign of eQVzz, for the ground level's tabulated quadrupole moment Q of +547 mb (Stone, IAEA, INDC(NDS)-0833, 2021).", "At Au the isomer shift comes out as +2.89 mm/s.", "By Löwdin's projections in the DFT code, Au's d orbitals hold 9.61 electrons, and dxy + dx²−y² − (dxz + dyz)/2 − dz² is +0.07, with z along the axis of Vzz. These counts move charge from anions to cations, so they compare only between sites with like neighbours, and to about 0.03 electron. A positive imbalance makes Vzz more positive, but uneven p orbitals, which aren't counted, often outweigh it.", "The isomer shift is against a source in Pt, from the density at the nucleus by a straight line that is fitted to the measured shifts of 12 sites. It misses those by nearly a fifth of their range, so the shift isn't given as a value."]}, "run_times": {"this_property": ["r²SCAN single point with electric field gradients (8 atoms, 5,103 k-points): 1.9 min on 4 vCPUs (Intel Xeon).", "r²SCAN single point with electric field gradients on a coarser k-mesh as a check (8 atoms, 2,205 k-points): 56 s on 4 vCPUs (Intel Xeon).", "r²SCAN single point (8 atoms, 1,156 k-points): 25 s on 4 vCPUs (AMD EPYC).", "Together these used 13 vCPU-minutes."]}}